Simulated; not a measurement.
{"formula": "Ba2HfO4", "space_group": "Pbam", "property": "barrier to an ion's migration", "of": {"ion": "Ba", "charge": 2, "mechanism": "vacancy", "path": "the easiest that leads in all three directions"}, "method": {"name": "r²SCAN in a supercell, on paths from nudged elastic bands in the learned potential PET-MAD", "program": "The DFT code, with UPET 0.3.1 and ASE 3.30 for the paths", "known_error": "For doubly charged ions in crystals without moments we have compared only four barriers with measurements, which plain r²SCAN missed by 0.1 to 0.3 eV, three of them too low."}, "notes": ["The barrier is the least energy, above the lowest form of one isolated vacancy, at which the hops that were found join into one network in three directions. The energy to make the vacancy, its binding to other defects, and zero-point motion are left out.", "The supercell has 56 atoms and repeats every 9.4 Å, with the crystal's lattice held. The vacancy is made by removing Ba²⁺, against a uniform background charge, so no polaron goes with it.", "The potential's own figures and the size corrections come from structures that the learned potential PET-MAD relaxed and DFT didn't. The potential was trained on r²SCAN, and has no notion of charge.", "Each energy has its own size correction, for the strain between the defect and its periodic copies, which the potential finds in a cell of 224 atoms. By a sum over point charges, the charge's interaction with its copies makes the barrier too high by about 0.8 eV divided by the static permittivity, which wasn't calculated.", "The search follows a limited number of forms and hops, and can miss a lower path.", "Fixed settings of the search for hops, unless a run says otherwise: BFGS relaxes the defect's forms to 0.015 eV/Å or for 150 steps, whichever comes first. Each hop is first relaxed halfway along, in up to 5 of the roomiest ways past the atoms in between. Only hops that may bear on a barrier, and a few more, get a band, by one of those ways. Another way gets one only if its middle lies below that band's top, so a lower way can be missed. A band starts with 5 to 9 images between its ends, and has springs of 1 eV/Å² and the improved tangent. FIRE moves it to 0.3 eV/Å or for 25 steps, and then, with its top image climbing and looser limits for the others, to 0.04 eV/Å or for 80 steps. A band that passes a resting place is split there. A top image that hasn't settled is then moved on its own, by BFGS. A hop is given up if its ends relax to other places, if over 0.12 eV/Å is left on its top image, or if an atom jumps over 2.2 Å between images. In a larger cell BFGS relaxes each form and saddle to 0.01 eV/Å or for 110 steps, with a saddle kept from moving along its unstable mode, or along its band if none is found. It counts as lost there if its fastest atom's distance to one of its 4 nearest neighbours changes by over 0.3 Å. Any band still running 120 minutes into the search is stopped, and so is any relaxation at 180 minutes.", "Fixed settings of the denser bands in PET-MAD: up to 12 hops that still have no saddle, and may decide the easiest path or the barrier that was asked for, get such bands from two starts, and keep the lower. Those have 7 to 35 images between their ends, whatever number the run has set, and springs of 5 eV/Å². FIRE moves them whole for up to 250 steps, and only then do their top images climb, by BFGS. They are given up 220 minutes into the search, and in this potential the search's other two limits on time are 180 minutes longer than usual.", "Fixed settings of DFT's correction of a hop: it takes up to 10 quasi-Newton steps, which start from the potential's force constants and move no atom over 0.2 Å. They end once the next is predicted to change the energy by under 0.02 eV, or 0.06 after the last that is allowed, and that change is added. A saddle whose first forces reach 0.15 eV/Å (rms) is also tested by a step off it, if any step is left.", "The values leave out spin–orbit coupling.", "The remaining notes are on the crystal's structure and ground state.", "The gap in r²SCAN is typically 20 to 30% too narrow, by our tests."], "caution": "The crystal's structure or ground state is in some doubt; see the notes after the results.", "values": {"barrier_in_all_three_directions_eV": 1.46, "hops_calculated_in_DFT": [{"between": "two Ba sites", "length_Å": 3.87, "direction": "in the ab plane", "saddle_above_the_lowest_form_eV": 1.46}], "neighbours_of_the_moving_ion": {"at_the_limiting_saddle": "2 O at 2.39 Å, 4 more O at 3.10 to 3.30 Å and 4 Hf at 3.54 to 4.03 Å", "nearest_other_atom_there": "Ba at 3.42 Å", "nearest_O_there_had_they_not_moved": "2.11 Å", "nearest_O_when_it_is_on_its_lattice_site": "6 at 2.62 to 2.86 Å"}, "size_correction_in_the_barrier_eV": 0.03, "by_the_learned_potential_alone": {"barrier_in_all_three_directions_eV": 1.44, "energies_along_the_limiting_hop_without_size_correction_eV": [0.01, 0.21, 0.69, 1.21, 1.41, 1.21, 0.7, 0.24, 0.04], "limiting_hop_bows_by_Å": 0.6}}, "structure": {"cell": {"a": 6.434, "b": 10.695, "c": 3.423}, "sites": [["Ba", "4g", 0.0623, 0.3229, 0], ["Hf", "2b", 0, 0, 0.5], ["O", "4g", 0.1966, 0.0477, 0], ["O", "4h", 0.1274, 0.8236, 0.5]], "relaxed_in": "r²SCAN", "starting_structure": "a guess, made by putting other elements into a known structure and scaling its cell"}, "ground_state": {"method": "r²SCAN", "program": "dft", "energy_above_hull_meV_per_atom": 143, "magnetic_order": "none"}, "notes_on_the_results": {"notes": ["For the vacancy, DFT's energy is that of a structure which the potential relaxed and DFT didn't, since DFT's forces on it were already small. The path also needs 2 other kinds of hop, with lower saddles, which this calculation left to the potential.", "On the potential's vacancy and saddle, r²SCAN found forces of 0.09 eV/Å (rms). Relaxing the saddle in r²SCAN moved atoms by up to 0.06 Å. That took 1 step for the saddle.", "Of 5 candidate hops, the potential has a finished band for 3. With no correction for the cell's size, it has the limiting hop's top at 1.41 eV. The lowest hops that this calculation left to the potential are one of 3.42 Å along c, with its top at 0.53 eV; one of 3.58 Å in the ab plane, at 1.00 eV. Those with no finished band include one of 5.17 Å, whose roughly relaxed middle lies at 3.43 eV.", "The easiest path, which crosses the crystal along c, takes 0.43 eV, by a calculation that rests partly on structures which only the potential relaxed.", "In the supercell the potential has 0.53 eV for the saddle that limits its own easiest path, and on the same structures, with no atom moved, a second potential, PET-OMat, has 0.49 eV.", "The remaining notes are on the crystal's structure and ground state.", "The crystal lies 143 meV per atom above another structure of this formula, one from the Materials Project in space group I4/mmm."]}, "run_times": {"this_property": ["The learned potential PET-MAD, relaxations and nudged elastic bands for a vacancy's hops, then single points of the smaller cell in PET-OMat (55 atoms, at least 3 paths, minima and saddles relaxed again with 223 atoms): 2.6 min on 16 vCPUs (Intel Xeon).", "The learned potential PET-MAD, finite-difference Hessian to precondition DFT's steps, 2 runs (55 atoms): 42 to 44 s each on 4 vCPUs (AMD EPYC).", "r²SCAN single point, 3 runs (55 atoms, 1 k-point, charged cell): 12 to 17 s each on 4 vCPUs (AMD EPYC), summing to 45 s.", "Together these used 51 vCPU-minutes."]}}